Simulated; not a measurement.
{"title": "A matched pair for the selective deposition of Mo: MoCl₅, with BuCN as the inhibitor, on Mo(110) and on SiO₂", "precursor": "MoCl₅ [molybdenum pentachloride]", "inhibitor": "BuCN [pentanenitrile]", "series": ["Selective deposition: MoCl₅ [molybdenum pentachloride], after each inhibitor, on two surfaces. The first is bare Mo(110), and the second is amorphous SiO₂ with 4.1 OH per nm²"], "method": "Plane-wave PAW DFT, on periodic slabs. Learned potentials quenched any glass and proposed the poses and paths, and r²SCAN+rVV10 refined the lowest, so it gives the structures, bond lengths and charges. The other functionals' energies are single points on those structures, with hybrids only where the slab has a gap. A lower pose or path may exist, and only a few sorts of first reaction were searched. On a layer those were up to three sorts at what is left of the surface, and one attack on the inhibitor.", "known_errors": "Such calculations failed our test of whether they predict a measured selectivity. A kinetic rule, which we fixed beforehand, turned their energies into a call of growth on one surface, on the other, or with no selectivity. It was right for 22 of 50 published cases (44%), where always saying “no selectivity” is right for 25. Of the 25 selective cases it got 6 and had 3 backwards, and it called 9 of the other 25 selective. Where all the functionals agreed it was right for 19 of 38. On 24 further cases it got 11, as does that same guess. This tests the slabs, the energies and that rule together, and says nothing of any one energy's accuracy. The simpler comparisons of rates that are given here weren't tested themselves, and neither they nor the methods' agreement should be read as a forecast of whether or where a film grows. Each surface is one small, ideal patch, which is taken to stay as it is. A rate is that of the most reactive site that was found, however scarce, so a face with few such sites can seem as reactive as one with many. Steps, grain boundaries, dirt, later reactions, the precursor's decomposition in the gas and the growth of nuclei are left out, so a ratio of first steps' rates isn't a film's selectivity. This method's transition states missed our check against measurements: r²SCAN+rVV10 put 18 of 19, mostly of small molecules on silicon and metals, lower against the gas than experiments do, and was off by 0.38 eV on average (76% of their mean size, or 3.7 decades in a rate at 250 °C), and rev-vdW-DF2 by 0.30 eV (59%). A second check judged r²SCAN+rVV10's mean errors by pass marks that we fixed beforehand. Its measurements are mostly of small molecules, and its desorptions mostly of weakly bound ones, near 200 K. The 55 free-energy barriers to desorption from metals were 22% off, mostly too high, which passes, but is no better than guessing one value for all (rev-vdW-DF2 was 30% off, mostly too low, and misses). Without Au and Ag r²SCAN+rVV10's error is 32%, which would miss. The 31 on bare oxides and graphite were 18% off, which passes (rev-vdW-DF2 was 29% off, and misses). The 20 prefactors of desorption were 1.5 decades off, mostly too high, which only just passes, but is no better than guessing one value for all. The 16 free-energy barriers to a first reaction on metals were 26% off, mostly too low, which misses (rev-vdW-DF2 was 26% off, mostly too low, and misses). The 14 free-energy barriers to a layer's decomposition on metals were 51% off, mostly too high, which misses, and is no better than guessing one value for all (rev-vdW-DF2 was 50% off, and misses). The worst was four times too high, in a perfect layer that left its fragments no free site, and 3 more layers gave no value. The 10 chances that a precursor reacts at a collision were 4.2 decades off, too high in 8, which misses, and is no better than guessing one value for all (rev-vdW-DF2 was 4.0 decades off, too high in 8, and misses). About half of those references are our estimates from the dose that saturates a face, whereas the calculation is for its best site. The 12 chances that H₂ or CH₄ reacts at a collision with a metal were 1.6 decades off, too high in 12, which passes (rev-vdW-DF2 was 1.0 decades off, too high in 10, and passes). The 43 full layers' densities were 27% off, which misses. On metals the outcome was right for 42 of 43 molecules that react on heating, and 18 of 27 that leave whole, which misses. Another 5 of its slowest cases hadn't ended. No rate was checked for a precursor of Mo, Ru or Hf, on a native oxide, or for any precursor on a layer. The SiO₂ slab isn't in its lowest form. The values here count from the slab as it was prepared, unless they say otherwise.", "definitions": "Energies are electronic ones, in eV, with no zero-point term. A binding energy, a top and a reaction energy count from the surface and the molecule apart, and are negative where they lie lower. A reaction's top is its highest saddle, or what stands in for one, and its products may lie higher still. Its barrier is that top above the whole molecule's bound state, as it's given. No barrier was searched between that state and the gas or a path's start, so the desorption barrier is taken as the binding's size. A reaction's values are those of the site where its path was followed, and its product may lie lower at another. A table of the fastest reaction's rates takes each method's own fastest at each temperature. But on a layer each reaction's way in from the gas was followed too, and gives the top where it's the harder step. A star marks what is bound to the surface, and ·H a molecule or ligand that has taken up a hydrogen.", "rates": {"about": "Rates are by transition-state theory, from each named method's energies on r²SCAN+rVV10's structures, with a value for each temperature. The spread is the range of the methods' logarithms. rev-vdW-DF2 and optB88-vdW are close kin, so their agreement shows little. Gases are ideal, with their translation, rigid rotation, symmetry number and spin. Calculated vibrations are r²SCAN+rVV10's harmonic ones, of the whole molecule and of the surface's light atoms that it engages. A small imaginary one counts as real, and any under 50 cm⁻¹ is raised to that. Vibrations from the clean face are r²SCAN+rVV10's harmonic ones for the same sort of state without the inhibitor, so they leave out any entropy that crowding takes. Estimated vibrations come from a rule of ours, which turns a gas's rigid motions into soft vibrations and is fitted to calculated ones, so their prefactors are only typical ones. On 919 calculated states, most of them outside that fit, it misses the free energy's thermal part by 12% on average (about 13-fold in a rate at 280 °C), and by far more with bulky ligands, so it's shifted to match a like calculated state where there is one. Every site is taken to cover 0.2 nm², to match the calculated one, to ignore its neighbours and to trap each molecule that strikes it while it's empty. Desorption follows from that by detailed balance. “At once” marks a constant over kT/h, about 10¹³ s⁻¹, where this theory fails and no spread is given. A reaction's rate is how fast an unreacted site is converted for good, if that were its only reaction. A product can fall back until its by-product leaves, or until a further step uses it up, which is assumed to take a second. Only the time that a site spends unreacted is counted, so a rate can exceed that step's. A reaction with no barrier, whose product lies below the bound molecule, is taken straight from the gas, with no wait as that molecule, so its rate is an upper limit. An H atom that splits off an arriving molecule on a metal is assumed not to return. The rate includes the wait for a molecule, so it can't exceed the collisions, and methods that all reach that limit may still differ on the barrier. Tunnelling, other conformers and a weakly bound molecule's free gliding are left out, so the spread isn't the whole error. These are single steps on an ideal face, and not rates of growth.", "celsius": [250, 400, 550], "pressures_Pa": {"precursor": 10, "inhibitor": 100}}, "surfaces": {"Mo(110)": {"is": "bare Mo(110)", "work_function_eV": {"r²SCAN+rVV10": 4.74}}, "SiO₂": {"is": "amorphous SiO₂ with 4.1 OH per nm²", "note": "This is one patch of 1.5 nm² of one glass, whose sites differ from each other and from other patches'. It has strained small rings, and hollows about 5 Å deep.", "slab's_band_edges_from_the_vacuum_eV": {"r²SCAN+rVV10": {"highest_filled": -8.15, "lowest_empty": -1.93}, "HSE06-D3(BJ)": {"highest_filled": -9.09, "lowest_empty": -1.75}}}}, "precursor_on_the_clean_surfaces": {"Mo(110)": {"cell": "1.12 nm², 64 atoms before the gas, 3×3 k-points and 510 eV", "doubts": ["Some of these results are doubtful; see the notes after them."], "whole_molecule": {"held_by": "4 bonds between its Mo and the face's Mo and 8 bonds between its Cl and the face's Mo", "shortest_distances_Å": {"its Mo to the face's Mo": 2.58, "its Cl to the face's Mo": 2.41}, "its_most_stretched_bond": "Mo–Cl, by 16%", "bader_charge_of_the_bound_molecule_e": -1.8, "binding_energy_eV": {"r²SCAN+rVV10": -6.78, "rev-vdW-DF2": -6.31, "optB88-vdW": -6.23, "spread": "0.55 eV (8%)"}, "vibrations": "calculated", "desorption": {"log10_prefactor_per_second_at_400_C": 17.4, "log10_rate_constant_per_second": {"r²SCAN+rVV10": [-46.6, -32.3, -23.3], "rev-vdW-DF2": [-42.0, -28.8, -20.4], "optB88-vdW": [-41.3, -28.2, -19.9], "spread": [5.3, 4.1, 3.4]}}}, "fastest_reaction_by_r²SCAN+rVV10_at_400_C": {"equation": "MoCl₅ → MoCl₄* + Cl*", "doubts": ["Some of these results are doubtful; see the notes after them."], "sort": "scission of its Mo–Cl bond", "bader_charge_of_the_gas's_atoms_at_its_end_e": -2.19, "reaction_energy_eV": {"r²SCAN+rVV10": -7.56, "rev-vdW-DF2": -6.98, "optB88-vdW": -6.85, "spread": "0.71 eV (9%)"}, "vibrations": "calculated", "notes_on_the_results": {"doubts": ["No barrier was found on the path to its product, so its rate is an upper limit."]}}, "log10_rate_of_the_fastest_reaction_per_site_per_second": {"r²SCAN+rVV10": [4.1, 4.1, 4.0], "rev-vdW-DF2": [4.1, 4.1, 4.0], "optB88-vdW": [4.1, 4.1, 4.0], "spread": [0.0, 0.0, 0.0]}, "notes_on_the_results": {"doubts": ["The search for poses also met a reacted state (MoCl₅ → MoCl₃* + Cl* + Cl*) at about -7.7 eV in r²SCAN+rVV10, below the bound molecule and every product on the surface that is given. No path to it is given, so the molecule may be held more firmly than these values and rates suggest."]}}, "SiO₂": {"cell": "1.45 nm², 101 atoms before the gas, 1×1 k-points and 540 eV", "whole_molecule": {"held_by": "1 bond between its Mo and the face's O and 1 hydrogen bond between its Cl and the face's H", "shortest_distances_Å": {"its Mo to the face's O": 2.28, "its Cl to the face's H": 2.11}, "bader_charge_of_the_bound_molecule_e": -0.04, "binding_energy_eV": {"r²SCAN+rVV10": -1.08, "rev-vdW-DF2": -0.9, "optB88-vdW": -1.18, "HSE06-D3(BJ)": -1.15, "spread": "0.28 eV (26%)"}, "vibrations": "calculated", "desorption": {"log10_prefactor_per_second_at_400_C": 17.6, "log10_rate_constant_per_second": {"r²SCAN+rVV10": [8.3, 10.4, 11.7], "rev-vdW-DF2": [10.0, 11.7, 12.8], "optB88-vdW": [7.4, 9.7, 11.1], "HSE06-D3(BJ)": [7.6, 9.9, 11.3], "spread": [2.6, 2.0, 1.7]}}}, "fastest_reaction_by_r²SCAN+rVV10_at_400_C": {"equation": "O–H* + MoCl₅ → O–MoCl₄* + HCl", "doubts": ["Some of these results are doubtful; see the notes after them."], "sort": "exchange of its Cl with the face's O–H", "lengths_at_its_top_Å": {"O–H, parting": 1.83, "H–Cl, forming": 1.31, "Mo–O, forming": 1.96}, "barrier_eV": {"r²SCAN+rVV10": 0.66, "rev-vdW-DF2": 0.6, "optB88-vdW": 0.56, "HSE06-D3(BJ)": 0.64, "spread": "0.10 eV (15%)"}, "top_eV": {"r²SCAN+rVV10": -0.41, "rev-vdW-DF2": -0.31, "optB88-vdW": -0.62, "HSE06-D3(BJ)": -0.51, "spread": "0.31 eV (76%)"}, "reaction_energy_with_the_by_product_in_the_gas_eV": {"r²SCAN+rVV10": -0.2, "rev-vdW-DF2": -0.15, "optB88-vdW": -0.4, "HSE06-D3(BJ)": -0.35, "spread": "0.25 eV (125%)"}, "the_same_with_the_product_settled_to_a_lower_form_which_the_rates_do_not_use_eV": {"r²SCAN+rVV10": -0.67, "rev-vdW-DF2": -0.5, "optB88-vdW": -0.65, "HSE06-D3(BJ)": -0.72, "spread": "0.22 eV (33%)"}, "desorption_barrier_of_the_by_product_eV": {"r²SCAN+rVV10": 0.34, "rev-vdW-DF2": 0.31, "optB88-vdW": 0.4, "HSE06-D3(BJ)": 0.37, "spread": "0.09 eV (26%)"}, "vibrations": "calculated", "log10_prefactor_per_second_at_400_C": 13.3, "notes_on_the_results": {"doubts": ["Another proposed path, which might be lower, came to nothing in DFT."]}}, "log10_rate_of_the_fastest_reaction_per_site_per_second": {"r²SCAN+rVV10": [3.1, 2.3, 1.8], "rev-vdW-DF2": [2.2, 1.6, 1.2], "optB88-vdW": [4.1, 3.7, 3.1], "HSE06-D3(BJ)": [3.8, 3.0, 2.4], "spread": [1.9, 2.1, 1.9]}, "other_reactions": [{"equation": "MoCl₅ → MoCl₄* + Cl*", "no_result": "DFT followed it, but its top, its product or its rate was unsound, so its values are left out. As calculated it wasn't clearly faster than those that are given, though it might be."}]}}, "inhibitor_on_the_clean_surfaces": {"Mo(110)": {"cell": "1.12 nm², 64 atoms before the gas, 3×3 k-points and 510 eV", "whole_molecule": {"held_by": "3 bonds between its N and the face's Mo and 3 bonds between its C and the face's Mo", "shortest_distances_Å": {"its N to the face's Mo": 2.03, "its C to the face's Mo": 2.18}, "its_most_stretched_bond": "C–N, by 19%", "bader_charge_of_the_bound_molecule_e": -1.39, "binding_energy_eV": {"r²SCAN+rVV10": -3.76, "rev-vdW-DF2": -3.44, "optB88-vdW": -3.35, "spread": "0.41 eV (11%)"}, "vibrations": "calculated", "desorption": {"log10_prefactor_per_second_at_400_C": 18.4, "log10_rate_constant_per_second": {"r²SCAN+rVV10": [-17.3, -9.3, -4.3], "rev-vdW-DF2": [-14.2, -6.9, -2.3], "optB88-vdW": [-13.4, -6.3, -1.8], "spread": [3.9, 3.0, 2.5]}}}, "fastest_reaction_by_r²SCAN+rVV10_at_400_C": {"equation": "BuCN → C₅H₈N* + H*, by C–H scission", "doubts": ["Some of these results are doubtful; see the notes after them."], "sort": "scission of one of its C–H bonds", "lengths_at_its_top_Å": {"C–H, parting": 1.61}, "bader_charge_of_the_gas's_atoms_at_its_end_e": -2.32, "barrier_eV": {"r²SCAN+rVV10": 0.79, "rev-vdW-DF2": 0.77, "optB88-vdW": 0.86, "spread": "0.09 eV (11%)"}, "top_eV": {"r²SCAN+rVV10": -2.96, "rev-vdW-DF2": -2.67, "optB88-vdW": -2.49, "spread": "0.47 eV (16%)"}, "reaction_energy_eV": {"r²SCAN+rVV10": -3.98, "rev-vdW-DF2": -3.53, "optB88-vdW": -3.3, "spread": "0.68 eV (17%)"}, "vibrations": "calculated", "log10_prefactor_per_second_at_400_C": 12.3, "notes_on_the_results": {"doubts": ["By r²SCAN+rVV10 at 400 °C its H could return within a second, so its rate holds only if that H is carried off.", "Its reaction energy is that of a lower form of the product, to which no way was calculated."]}}, "log10_rate_of_the_fastest_reaction_per_site_per_second": {"r²SCAN+rVV10": [5.3, 5.3, 5.3], "rev-vdW-DF2": [5.3, 5.3, 5.3], "optB88-vdW": [5.1, 5.3, 5.3], "spread": [0.2, 0.0, 0.0]}}, "SiO₂": {"cell": "1.45 nm², 101 atoms before the gas, 1×1 k-points and 540 eV", "whole_molecule": {"held_by": "2 hydrogen bonds between its N and the face's H", "shortest_distances_Å": {"its N to the face's H": 1.78}, "bader_charge_of_the_bound_molecule_e": 0.05, "binding_energy_eV": {"r²SCAN+rVV10": -1.25, "rev-vdW-DF2": -1.19, "optB88-vdW": -1.45, "HSE06-D3(BJ)": -1.32, "ωB97M-V": -1.25, "spread": "0.26 eV (21%)"}, "vibrations": "calculated", "desorption": {"log10_prefactor_per_second_at_400_C": 18.0, "log10_rate_constant_per_second": {"r²SCAN+rVV10": [7.2, 9.6, 11.1], "rev-vdW-DF2": [7.7, 10.0, 11.4], "optB88-vdW": [5.2, 8.1, 9.9], "HSE06-D3(BJ)": [6.5, 9.1, 10.7], "ωB97M-V": [7.2, 9.6, 11.1], "spread": [2.5, 1.9, 1.5]}}}, "fastest_reaction_by_r²SCAN+rVV10_at_400_C": {"equation": "O–H* + BuCN → O–(BuCN·H)*", "doubts": ["Some of these results are doubtful; see the notes after them."], "sort": "addition of the face's O–H across its C≡N bond", "lengths_at_its_top_Å": {"O–H, parting": 1.35, "H–N, forming": 1.16, "C–O, forming": 2.01}, "bader_charge_of_the_gas's_atoms_at_its_end_e": 0.2, "barrier_eV": {"r²SCAN+rVV10": 1.8, "rev-vdW-DF2": 1.73, "optB88-vdW": 1.91, "HSE06-D3(BJ)": 2.05, "ωB97M-V": 2.2, "spread": "0.47 eV (26%)"}, "top_eV": {"r²SCAN+rVV10": 0.55, "rev-vdW-DF2": 0.54, "optB88-vdW": 0.46, "HSE06-D3(BJ)": 0.73, "ωB97M-V": 0.95, "spread": "0.49 eV (89%)"}, "reaction_energy_eV": {"r²SCAN+rVV10": -0.51, "rev-vdW-DF2": -0.38, "optB88-vdW": -0.46, "HSE06-D3(BJ)": -0.51, "ωB97M-V": -0.38, "spread": "0.13 eV (25%)"}, "vibrations": "calculated", "log10_prefactor_per_second_at_400_C": 12.8, "notes_on_the_results": {"doubts": ["By r²SCAN+rVV10 at 400 °C its product mostly falls back, so its rate rests on the assumed further step, and would be higher if that is quicker.", "Another proposed path, which might be lower, came to nothing in DFT."]}}, "log10_rate_of_the_fastest_reaction_per_site_per_second": {"r²SCAN+rVV10": [-9.8, -10.6, -11.2], "rev-vdW-DF2": [-11.0, -11.6, -11.9], "optB88-vdW": [-10.7, -11.0, -11.5], "HSE06-D3(BJ)": [-9.8, -10.7, -11.2], "ωB97M-V": [-11.1, -11.6, -12.0], "spread": [1.3, 1.0, 0.8]}}}, "inhibitor_layers": {"Mo(110)": {"form": "a layer of C₅H₈N from BuCN, held by N–Mo and C–Mo bonds (BuCN → C₅H₈N* + ½ H₂)", "molecules_in_the_cell": 4, "molecules_per_nm2": 2.6, "height_Å": 4.2, "bonds_to_the_face": {"C–Mo": {"for_each_molecule": 5.0, "mean_Å": 2.35}, "N–Mo": {"for_each_molecule": 3.0, "mean_Å": 2.09}}, "share_of_the_face_hidden_from_above": 0.82, "widest_opening_from_above_Å": 2.3, "widest_opening_with_one_missing_Å": 4.7, "energy_of_adding_the_first_eV": {"r²SCAN+rVV10": -3.58, "rev-vdW-DF2": -3.32, "optB88-vdW": -3.14, "spread": "0.44 eV (12%)"}}, "SiO₂": {"no_layer": "No layer was built, since by r²SCAN+rVV10 the whole molecule leaves within a second even at 100 °C, and no reaction that was found would leave a lasting product within an hour at 1 kPa and up to 400 °C."}}, "precursor_on_a_full_layer": {"Mo(110)": {"cell": "1.54 nm², with 144 atoms in the slab and its layer, 2×2 k-points and a cutoff of 510 eV", "doubts": ["Some of these results are doubtful; see the notes after them."], "not_searched": ["No further reaction was searched, since in the learned potential the precursor reacts freely with the face itself."], "whole_molecule": {"held_by": "bonding of its Cl to the face's Mo", "shortest_distances_Å": {"its Cl to the face's Mo": 2.48}, "height_of_its_Mo_above_the_undisturbed_layer's_highest_heavy_atom_Å": 1.1, "bader_charge_of_the_bound_molecule_e": -1.33, "binding_energy_eV": {"r²SCAN+rVV10": -2.62, "rev-vdW-DF2": -1.9, "optB88-vdW": -2.08, "spread": "0.72 eV (27%)"}, "vibrations": "estimated", "desorption": {"log10_prefactor_per_second_at_400_C": 18.1, "log10_rate_constant_per_second": {"r²SCAN+rVV10": [-5.9, -0.5, 2.9], "rev-vdW-DF2": [1.0, 4.9, 7.2], "optB88-vdW": [-0.7, 3.5, 6.2], "spread": [6.9, 5.4, 4.3]}}}, "fastest_reaction_by_r²SCAN+rVV10_at_400_C": {"equation": "MoCl₅ → its products* (Mo–Cl parted)", "doubts": ["Some of these results are doubtful; see the notes after them."], "sort": "the reaction of a pose as DFT relaxed it", "reaction_energy_eV": {"r²SCAN+rVV10": -2.61, "rev-vdW-DF2": -2.08, "optB88-vdW": -2.27, "spread": "0.53 eV (20%)"}, "vibrations": "estimated", "notes_on_the_results": {"doubts": ["No barrier was found on the path to its product. By r²SCAN+rVV10 at 400 °C its product mostly falls back, so its rate rests on the assumed further step, and would be higher if that is quicker.", "That nothing hinders its way from the gas is the learned potential's finding alone.", "Its product has a MoCl₄ with no bond to the face or the layer. Whether that would stay wasn't calculated."]}}, "log10_rate_of_the_fastest_reaction_per_site_per_second": {"r²SCAN+rVV10": [-0.1, -0.1, -0.1], "rev-vdW-DF2": [1.7, 0.5, -2.1], "optB88-vdW": [1.8, 1.3, -1.0], "spread": [1.9, 1.4, 2.0]}, "other_reactions": [{"equation": "MoCl₅ → MoCl₄* + Cl*, where the product has changes beyond this equation (1 more Cl parted from the Mo)", "doubts": ["Some of these results are doubtful; see the notes after them."], "r²SCAN+rVV10": {"reaction_energy_eV": -2.3}, "notes_on_the_results": {"doubts": ["No barrier was found.", "At 400 °C its product mostly falls back.", "That nothing hinders its way from the gas is the learned potential's finding alone.", "The search took the layer to a lower form. Relaxed alone in r²SCAN+rVV10, it lies 0.16 eV lower for the products on the surface, and that energy counts from it. No barrier to the layer's change was calculated.", "Other bonds changed too, or an inhibitor was pushed up, and the energies include that."]}}], "notes_on_the_results": {"doubts": ["The search took the layer to a lower form. Relaxed alone in r²SCAN+rVV10, it lies 0.16 eV lower for the bound precursor, and that energy counts from it. No barrier to the layer's change was calculated."]}}}, "precursor_on_a_layer_with_one_molecule_missing": {"Mo(110)": {"cell": "1.54 nm², with 130 atoms in the slab and its layer, 2×2 k-points and a cutoff of 510 eV", "not_searched": ["No further reaction was searched, since in the learned potential the precursor reacts freely with the face itself."], "whole_molecule": {"held_by": "bonding of its Mo to the face's Mo and bonding of its Cl to the face's Mo", "shortest_distances_Å": {"its Mo to the face's Mo": 2.62}, "height_of_its_Mo_above_the_undisturbed_layer's_highest_heavy_atom_Å": -0.9, "bader_charge_of_the_bound_molecule_e": -1.91, "binding_energy_eV": {"r²SCAN+rVV10": -6.13, "rev-vdW-DF2": -5.54, "optB88-vdW": -5.46, "spread": "0.67 eV (11%)"}, "vibrations": "estimated", "desorption": {"log10_prefactor_per_second_at_400_C": 18.1, "log10_rate_constant_per_second": {"r²SCAN+rVV10": [-39.7, -26.8, -18.6], "rev-vdW-DF2": [-34.0, -22.4, -15.1], "optB88-vdW": [-33.3, -21.8, -14.5], "spread": [6.4, 5.0, 4.1]}}}, "fastest_reaction_by_r²SCAN+rVV10_at_400_C": {"equation": "MoCl₅ → MoCl₄* + Cl*", "doubts": ["Some of these results are doubtful; see the notes after them."], "sort": "scission of its Mo–Cl bond", "lengths_at_its_top_Å": {"Mo–Cl, parting": 2.98}, "barrier_eV": {"r²SCAN+rVV10": 0.16, "rev-vdW-DF2": 0.18, "optB88-vdW": 0.17, "spread": "0.02 eV (12%)"}, "top_eV": {"r²SCAN+rVV10": -5.97, "rev-vdW-DF2": -5.36, "optB88-vdW": -5.29, "spread": "0.68 eV (11%)"}, "reaction_energy_eV": {"r²SCAN+rVV10": -6.19, "rev-vdW-DF2": -5.68, "optB88-vdW": -5.59, "spread": "0.60 eV (10%)"}, "vibrations": "from the clean face and estimated", "log10_prefactor_per_second_at_400_C": 13.2, "notes_on_the_results": {"doubts": ["By r²SCAN+rVV10 at 400 °C its product mostly falls back, so its rate rests on the assumed further step, and would be higher if that is quicker, as when its parts move apart on the metal or one of them desorbs."]}}, "log10_rate_of_the_fastest_reaction_per_site_per_second": {"r²SCAN+rVV10": [0.6, 0.5, 0.4], "rev-vdW-DF2": [1.4, 1.1, 0.9], "optB88-vdW": [1.3, 1.0, 0.8], "spread": [0.8, 0.6, 0.5]}}}, "comparison": {"about": "These are calculated steps on ideal slabs, and no forecast of whether or where a film grows, even where the methods agree. A rule that we built on such steps called 22 of 50 published cases of selective deposition rightly (44%), where always saying “no selectivity” gets 25. What follows comes from the same states as the rates above. The precursor's uptake is how often an empty site gains it for at least a second. Where the bound molecule stays that long, every collision is assumed to count, less any that a calculated saddle before that state turns back. Otherwise it's the collisions times the chance of its likeliest reaction that leaves its central atom there. It has a range where a product can fall back or carry that atom off, or where the whole molecule, if it ignored its neighbours, would fill most sites but leaves within a second, as the further step that uses that state up takes a second or no time. Where r²SCAN+rVV10 has a by-product leave within that second, its calculated exit is the further step, and gives no range. By our own criterion the inhibitor stays where a lone molecule takes the layer's form within 100 s at 100 Pa, and then can't return to the gas within a second. A form that loses an H to a metal, or an acidic one to a bare metallic nitride's N or a metal's adsorbed O (whose hop to the metal is assumed), stays instead unless it's over 0.2 eV uphill in free energy, with that H adsorbed or gone as H₂ at 0.1 Pa, and always where we lack the H's energy. The layer is then taken to be complete, unless heat removes one of its molecules, or takes one over the top of a scission on a metal (other than a β hydrogen's), within a second, which may only thin it, and the precursor then has no rate. Nor has it where a form that wouldn't last crosses such a top, or loses one of two fragments other than H, sooner than it returns to the gas. Otherwise, where no form stays the surface is taken to be clean, though a few molecules may still break there, and where only another form does, whose layer wasn't calculated, the precursor has no rate. A layer is full by our own cut-off on what a further molecule gains, and a missing molecule's site is as it was before the inhibitor came. Further bonds, cross-links and reactions of a molecule's leftover ligands are left out, and only a few sorts of loss were searched. A form that has given off a by-product is assumed not to return, though on a hydroxylated oxide it might, by taking a neighbouring OH's proton.", "the_inhibitor's_fate": {"Mo(110)": {"note": "These leave out its decomposition, which has no calculated rate.", "r²SCAN+rVV10": ["stays unless it decomposes", "stays unless it decomposes", "stays unless it decomposes"], "rev-vdW-DF2": ["stays unless it decomposes", "stays unless it decomposes", "stays unless it decomposes"], "optB88-vdW": ["stays unless it decomposes", "stays unless it decomposes", "stays unless it decomposes"]}, "SiO₂": {"r²SCAN+rVV10": ["doesn't stay", "doesn't stay", "doesn't stay"], "rev-vdW-DF2": ["doesn't stay", "doesn't stay", "doesn't stay"], "optB88-vdW": ["doesn't stay", "doesn't stay", "doesn't stay"], "HSE06-D3(BJ)": ["doesn't stay", "doesn't stay", "doesn't stay"], "ωB97M-V": ["doesn't stay", "doesn't stay", "doesn't stay"]}}, "log10_of_the_precursor's_uptake_on_Mo(110)_over_that_on_SiO₂": {"without the inhibitor": {"r²SCAN+rVV10": [1.0, 1.8, 2.2], "rev-vdW-DF2": [2.0, 2.5, 2.8], "optB88-vdW": [0.0, 0.4, 1.0], "spread": [2.0, 2.1, 1.8]}}, "at_400_C": {"the inhibitor": "By r²SCAN+rVV10, on Mo(110) the inhibitor stays unless it decomposes, and on SiO₂ it doesn't stay. On Mo(110) no rate is given for the layer's loss by heat or H₂. The film's own surface is like Mo(110), so in this model further doses of the inhibitor would fare on the film as they do there.", "without the inhibitor": "By r²SCAN+rVV10, on Mo(110) the precursor binds by 6.8 eV and stays, and is assumed to be taken up at every collision, which is an upper limit, as any barrier on its way in is left out. On SiO₂ the precursor is taken up by reacting (O–H* + MoCl₅ → O–MoCl₄* + HCl), at about 10^2 s⁻¹. On SiO₂ that reaction may have an easier way than the one that is given, so the rate may be too low. Its calculated uptake is at least tenfold faster on Mo(110) by r²SCAN+rVV10 and rev-vdW-DF2, but within tenfold on the two by optB88-vdW. It's over 1 s⁻¹ on both by all 3 methods."}}, "run_times": {"about": "Measured hours of all the calculations that this pair draws on, most of which other records share. A card is a GPU.", "programs": ["dft", "dft", "PET-MAD-S 1.6.0", "simple-dftd3 1.7"], "r²SCAN+rVV10": {"core_hours": 813.58}, "rev-vdW-DF2": {"core_hours": 98.36}, "optB88-vdW": {"core_hours": 87.8}, "HSE06-D3(BJ)": {"core_hours": 11.12, "card_hours": 0.06}, "ωB97M-V": {"core_hours": 16.93, "card_hours": 0.01}, "searches, and other runs": {"core_hours": 160.93, "card_hours": 0.13}}}